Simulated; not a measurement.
{"formula": "Nd2(HPO3)3·H2O", "space_group": "P2_1/c", "property": "relaxed structure and formation energy", "method": {"name": "r²SCAN", "program": "our DFT code", "known_error": "On compounds of trivalent lanthanides with 4f in the core in our tests, it missed measured volumes by 1.5% and five formation enthalpies by 0.1 eV per atom on average. Its competing phases and elements may have used any of our builds. Put on one zero, their energies agreed within 0.13 meV per atom in nine of ten, but about one magnetic run in fifty ended in another state."}, "notes": ["The hull is built from a list of measured and predicted phases of these elements, in the same method. Most of those were relaxed by a learned potential and then loosely by DFT, which in a few left the potential's cell as it was.", "The formation energy leaves out zero-point energy, which matters with so much hydrogen.", "A label such as Nd1 counts that element's sites, in the structure's order.", "Our list of phases has no other structure of this formula, so none was compared.", "Nd is calculated as trivalent, with its 4f electrons held in the core, so their moment and levels are left out. Its PAW file is pslibrary's, regenerated with an added f projector that was set by agreement with VASP.", "Holding 4f in the core leaves false steps in formation energy from one lanthanide to the next. In our tests against measurement, and relative to La₂O₃, the sesquioxides in plain r²SCAN are bound too weakly by 0.4 eV for each Pr, 0.25 for Nd and 0.1 for Sm, and too strongly by up to 0.1 for Tb to Er and 0.2 for Tm. Gd's and Lu's, with 4f in the valence, are 0.15 and 0.2 too weak on that scale. The steps are smaller in alloys. The energy above the hull mostly cancels these steps. A frozen 4f shell overstates the lanthanides' contraction. In our r²SCAN tests against measured cells, insulators' volumes were typically 2% too large with Pr or Nd and 1 to 2% too small with Dy to Tm, against 0.5% too large with Y, La or Lu.", "The gap in r²SCAN is usually too narrow, but the 4f levels that are left out, above all Pr's and Tb's, can really lie inside a wide gap, and make the real one narrower still."], "values": {"formation_energy_eV_per_atom": -2.253, "energy_above_hull_meV_per_atom": 27, "band_gap_eV": 6.29, "gap_is_direct": false, "least_direct_gap_eV": 6.31, "density_g_per_cm3": 3.82, "volume_Å3_per_atom": 11.86, "magnetic_order_without_4f_moments": "none", "dimensions_of_bonding": 3, "is_polar": false, "nearest_neighbours_Å": {"H–O": 0.98, "H–P": 1.39, "P–O": 1.5, "Nd–O": 2.33}, "neighbours": {"Nd1 and Nd2": "8 O at 2.33 to 2.67 Å", "H1, H3 and H5": "1 P at 1.39 to 1.40 Å", "H2 and H4": "1 O at 0.98 Å, facing 1 O at 1.72 to 1.74 Å (O–H···O 166 to 173°)", "P1, P2 and P3": "1 H at 1.39 to 1.40 Å and 3 O at 1.50 to 1.54 Å", "O1, O2, O4, O5, O6 and O8": "1 P at 1.53 to 1.54 Å and 2 Nd at 2.39 to 2.67 Å", "O3, O9 and O10": "1 P at 1.50 to 1.52 Å and 1 Nd at 2.33 to 2.42 Å", "O7": "2 H at 0.98 Å (109° apart) and 1 Nd at 2.45 Å"}, "lowest_mixture_of_other_formulas": [{"formula": "NdPO4", "space_group": "P2_1/c", "share_of_atoms": 0.6, "formation_energy_eV_per_atom": -3.257, "structure_is_from": "the Materials Project"}, {"formula": "(H3PO4)2·H2O", "space_group": "P2_1/c", "share_of_atoms": 0.211, "formation_energy_eV_per_atom": -1.527, "structure_is_from": "the Materials Project"}, {"formula": "PH3", "space_group": "Pnma", "share_of_atoms": 0.111, "formation_energy_eV_per_atom": -0.032, "structure_is_from": "our own calculations"}, {"formula": "H2", "share_of_atoms": 0.078}], "energy_above_that_mixture_meV_per_atom": 27}, "measured": ["Measured at an unlisted temperature: a = 9.581 Å, b = 7.980 Å, c = 13.454 Å and β = 113.39° (Foulon et al., Acta Crystallographica C, 1993; COD 2002026). The relaxed volume is 0.5% larger. In the measured cell, the relaxed fractional coordinates put every atom but H within 0.05 Å of its measured place, and every H within 0.61 Å. A measured place of H is often rough, above all where it was found with X-rays, which hardly see H and put it too near the atom that it is bonded to.", "Measured: volume 11.80 Å³/atom (diffraction)."], "structure": {"cell": {"a": 9.567, "b": 8.002, "c": 13.512, "beta": 113.47}, "sites": [["Nd", "4e", 0.0906, 0.212, 0.4623], ["Nd", "4e", 0.3162, 0.0799, 0.2675], ["H", "4e", 0.1461, 0.7441, 0.3335], ["H", "4e", 0.2787, 0.0726, 0.8307], ["H", "4e", 0.3055, 0.7291, 0.5207], ["H", "4e", 0.3614, 0.0319, 0.7517], ["H", "4e", 0.4981, 0.1079, 0.0208], ["P", "4e", 0.045, 0.6154, 0.3288], ["P", "4e", 0.2681, 0.6956, 0.1003], ["P", "4e", 0.4448, 0.2498, 0.0547], ["O", "4e", 0.0573, 0.17, 0.1142], ["O", "4e", 0.0614, 0.0876, 0.2903], ["O", "4e", 0.1395, 0.0381, 0.8805], ["O", "4e", 0.1438, 0.5634, 0.045], ["O", "4e", 0.1919, 0.6707, 0.6437], ["O", "4e", 0.3352, 0.1898, 0.1058], ["O", "4e", 0.3456, 0.118, 0.7979], ["O", "4e", 0.3424, 0.1543, 0.4528], ["O", "4e", 0.4129, 0.6184, 0.1815], ["O", "4e", 0.4171, 0.6584, 0.8696]], "relaxed_in": "r²SCAN", "before_relaxation": {"source": "a measured one from the Crystallography Open Database", "space_group": "P2_1/c", "cell": {"a": 9.581, "b": 7.98, "c": 13.454, "beta": 113.39}, "sites": [["Nd", "4e", 0.0908, 0.2115, 0.4623], ["Nd", "4e", 0.318, 0.0787, 0.2679], ["H", "4e", 0.1347, 0.7354, 0.3171], ["H", "4e", 0.2378, 0.0677, 0.7982], ["H", "4e", 0.2876, 0.7487, 0.5104], ["H", "4e", 0.4074, 0.0077, 0.7947], ["H", "4e", 0.4803, 0.111, 0.0112], ["P", "4e", 0.0428, 0.6152, 0.3285], ["P", "4e", 0.2678, 0.6962, 0.099], ["P", "4e", 0.445, 0.2494, 0.0546], ["O", "4e", 0.0589, 0.1724, 0.1143], ["O", "4e", 0.0635, 0.0861, 0.2911], ["O", "4e", 0.1344, 0.0387, 0.8805], ["O", "4e", 0.1445, 0.5618, 0.0464], ["O", "4e", 0.1934, 0.6686, 0.6435], ["O", "4e", 0.3369, 0.1893, 0.1065], ["O", "4e", 0.3413, 0.1166, 0.7952], ["O", "4e", 0.3423, 0.155, 0.4531], ["O", "4e", 0.4133, 0.6209, 0.1789], ["O", "4e", 0.4179, 0.6571, 0.8703]]}}, "notes_on_the_results": {"notes": ["DFT reaches this structure both by itself and after a learned potential has taken the relaxation's first steps. No distortion of lower symmetry was looked for, except any that an order of spins or orbitals brings, so the crystal may be unstable against one.", "Through its 8 O, Nd1 shares edges with 3 Nd and 2 P, and corners with 1 Nd and 4 P. Through its 8 O, Nd2 shares edges with 2 Nd and 1 P, and corners with 1 Nd and 5 P. Through its 3 O, each P shares an edge with 1 Nd, and corners with 3 Nd.", "The formation energy is relative to double hcp Nd, H₂ molecules, black P (measured enthalpies usually start from red P or else from white P, which lies higher) and O₂ molecules.", "The relaxed crystal is itself among the listed phases, one from the Materials Project, and the Materials Project or the COD lists a sample in its space group.", "No moments survive from a start with parallel spins.", "The band gap is indirect, from a point near k = (0.5, 0.39, 0) to the zone-boundary point k = (0.5, 0, 0). The least direct gap lies at the zone-boundary point k = (0.5, 0, 0). Here k is in the reciprocal axes of the conventional cell."]}, "run_times": {"relaxation_and_ground_state": ["The learned potential PET-OMat, first guess at the structure, which DFT may not use (80 atoms): 21 s on 4 vCPUs (AMD EPYC).", "Our DFT code, r²SCAN single point, 3 runs (80 atoms): from 20 s to 25 s (both of those: 12 k-points, spin-polarised) on 16 vCPUs (AMD EPYC), summing to 68 s.", "Our DFT code, r²SCAN relaxation, 2 runs (80 atoms): 24 s (8 k-points, 9 steps) and 26 s (12 k-points, 8 steps) on 16 vCPUs (AMD EPYC).", "Our DFT code, r²SCAN single point with band energies, 3 runs (80 atoms, 12 k-points): from 28 s (bands at 23 k-points) to 41 s (bands at 44 k-points) on 16 vCPUs (AMD EPYC), summing to 1.7 min.", "Together these used 60 vCPU-minutes."]}}